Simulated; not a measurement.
{"formula": "HfTiSi", "space_group": "P-62m", "property": "orbital make-up of the electronic states", "method": {"name": "r²SCAN, with Löwdin's projections of the states", "program": "our DFT code", "known_error": "In our tests on 61 crystals, our DFT code and VASP agreed within 0.05 eV on a centre and 1 point on a share nine times in ten, but another choice of orbitals often changes a share by 10 to 60% of itself, and typically moves a centre by 0.1 eV, or by 0.3 for an early metal's d and 0.7 for a metal's p."}, "notes": ["Our DFT code projects the states on free atoms' orbitals, made orthogonal by Löwdin's method, and our own script averages over energy, so counts and shares are approximate.", "A shell's centre is the mean energy of the middle 80% of its filled states, over all its element's atoms, and its marks are the means around their 10% and 90% points. Its count includes its share of the bonds, so a formally empty shell has one too.", "Energies are from the Fermi level, and states are counted down to −17 eV. A shell may have gaps between its marks, so its centre is a mean and needn't be a level. Weight in a distant band can pull a mark far out, and the centre too.", "Densities of states are of both spins, and are converged to about 5%, except beside narrow peaks and in dips. Those at the Fermi level are averaged over about 0.1 eV, so beside a steep edge they take in its tail.", "The rest of the states lies in shells that aren't named, such as most elements' outer s, or in no orbital, as between the atoms. Most metals' empty p shells aren't projected on, so their neighbours' counts and shares take in part of that weight.", "These states are calculated without spin–orbit coupling, which would split Hf 5d."], "values": {"filled_shells": {"Hf 5d": {"electrons_per_atom": 3.2, "centre_eV": -1.79, "lower_mark_eV": -5.7, "upper_mark_eV": -0.4}, "Ti 3d": {"electrons_per_atom": 2.9, "centre_eV": -1.39, "lower_mark_eV": -4.3, "upper_mark_eV": -0.3}, "Si 3p": {"electrons_per_atom": 3.1, "centre_eV": -2.88, "lower_mark_eV": -4.7, "upper_mark_eV": -1.4}}, "states_at_the_fermi_level_per_eV_per_atom": 0.42, "mean_states_per_eV_per_atom_in_ranges_from_the_fermi_level": {"−1.5 to 0 eV": 0.93, "−0.3 to 0 eV": 0.66, "0 to 0.3 eV": 0.36, "0 to 1.5 eV": 0.71}, "shares_at_the_fermi_level_percent": {"Ti 3d": 52, "Hf 5d": 37, "Si 3p": 6, "the rest": 5}, "states_at_the_fermi_level_per_eV_per_atom_of_its_element": {"Hf 5d": 0.47, "Ti 3d": 0.66, "Si 3p": 0.075}}, "structure": {"cell": {"a": 6.982, "c": 3.646}, "sites": [["Hf", "3f", 0.4058, 0, 0], ["Ti", "3g", 0.7506, 0, 0.5], ["Si", "1a", 0, 0, 0], ["Si", "2d", "1/3", "2/3", 0.5]], "relaxed_in": "r²SCAN", "starting_structure": "a calculated one from the Open Quantum Materials Database"}, "ground_state": {"method": "r²SCAN", "program": "our DFT code", "energy_above_hull_meV_per_atom": 0, "magnetic_order": "none"}, "notes_on_the_results": {"notes": ["Within 1.5 eV of the Fermi level the density of states, per eV and atom and averaged over about 0.1 eV, is highest (1.67) at +0.90 eV. It stays above half of that from +0.73 to +1.18 eV. Within 1.5 eV of the Fermi level it is lowest (0.21) at −1.40 eV."]}, "run_times": {"this_property": ["Our DFT code, r²SCAN single point with density of states (9 atoms, 360 k-points, 2,178-point k-mesh for the density of states): 24 s on 16 vCPUs (AMD EPYC)."]}}